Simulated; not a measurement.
{"title": "A matched pair for the selective deposition of Ru: Ru(acac)₃, with no inhibitor, on TiSi₂(001) and on Si₃N₄", "precursor": "Ru(acac)₃ [tris(acetylacetonato)ruthenium]", "co-reactant": "H₂ [hydrogen]", "series": ["Selective deposition: Ru(acac)₃ [tris(acetylacetonato)ruthenium], with no inhibitor, on two surfaces. The first is each member in turn, and the second is amorphous Si₃N₄ with 4.3 NH₂ and 4.3 NH per nm²"], "method": "Plane-wave PAW DFT, on periodic slabs. Learned potentials quenched any glass and proposed the poses and paths, and r²SCAN+rVV10 refined the lowest, so it gives the structures, bond lengths and charges. The other functionals' energies are single points on those structures, with hybrids only where the slab has a gap. A lower pose or path may exist, and only a few sorts of first reaction were searched.", "known_errors": "Such calculations failed our test of whether they predict a measured selectivity. A kinetic rule, which we fixed beforehand, turned their energies into a call of growth on one surface, on the other, or with no selectivity. It was right for 22 of 50 published cases (44%), where always saying “no selectivity” is right for 25. Of the 25 selective cases it got 6 and had 3 backwards, and it called 9 of the other 25 selective. Where all the functionals agreed it was right for 19 of 38. On 24 further cases it got 11, as does that same guess. This tests the slabs, the energies and that rule together, and says nothing of any one energy's accuracy. The simpler comparisons of rates that are given here weren't tested themselves, and neither they nor the methods' agreement should be read as a forecast of whether or where a film grows. Each surface is one small, ideal patch, which is taken to stay as it is. A rate is that of the most reactive site that was found, however scarce, so a face with few such sites can seem as reactive as one with many. Steps, grain boundaries, dirt, later reactions, the precursor's decomposition in the gas and the growth of nuclei are left out, so a ratio of first steps' rates isn't a film's selectivity. This method's transition states missed our check against measurements: r²SCAN+rVV10 put 18 of 19, mostly of small molecules on silicon and metals, lower against the gas than experiments do, and was off by 0.38 eV on average (76% of their mean size, or 3.7 decades in a rate at 250 °C), and rev-vdW-DF2 by 0.30 eV (59%). A second check judged r²SCAN+rVV10's mean errors by pass marks that we fixed beforehand. Its measurements are mostly of small molecules, and its desorptions mostly of weakly bound ones, near 200 K. The 55 free-energy barriers to desorption from metals were 22% off, mostly too high, which passes, but is no better than guessing one value for all (rev-vdW-DF2 was 30% off, mostly too low, and misses). Without Au and Ag r²SCAN+rVV10's error is 32%, which would miss. The 31 on bare oxides and graphite were 18% off, which passes (rev-vdW-DF2 was 29% off, and misses). The 20 prefactors of desorption were 1.5 decades off, mostly too high, which only just passes, but is no better than guessing one value for all. The 16 free-energy barriers to a first reaction on metals were 26% off, mostly too low, which misses (rev-vdW-DF2 was 26% off, mostly too low, and misses). The 14 free-energy barriers to a layer's decomposition on metals were 51% off, mostly too high, which misses, and is no better than guessing one value for all (rev-vdW-DF2 was 50% off, and misses). The worst was four times too high, in a perfect layer that left its fragments no free site, and 3 more layers gave no value. The 10 chances that a precursor reacts at a collision were 4.2 decades off, too high in 8, which misses, and is no better than guessing one value for all (rev-vdW-DF2 was 4.0 decades off, too high in 8, and misses). About half of those references are our estimates from the dose that saturates a face, whereas the calculation is for its best site. The 12 chances that H₂ or CH₄ reacts at a collision with a metal were 1.6 decades off, too high in 12, which passes (rev-vdW-DF2 was 1.0 decades off, too high in 10, and passes). The 43 full layers' densities were 27% off, which misses. On metals the outcome was right for 42 of 43 molecules that react on heating, and 18 of 27 that leave whole, which misses. Another 5 of its slowest cases hadn't ended. No rate was checked for a precursor of Mo, Ru or Hf, on a native oxide, or for any precursor on a layer. The TiSi₂(001) slab isn't in its lowest form. The values here count from the slab as it was prepared, unless they say otherwise. We didn't test whether a state has taken a lower form. The Si₃N₄ slab isn't in its lowest form. The values here count from the slab as it was prepared, unless they say otherwise.", "definitions": "Energies are electronic ones, in eV, with no zero-point term. A binding energy, a top and a reaction energy count from the surface and the molecule apart, and are negative where they lie lower. A reaction's top is its highest saddle, or what stands in for one, and its products may lie higher still. Its barrier is that top above the whole molecule's bound state, as it's given. No barrier was searched between that state and the gas or a path's start, so the desorption barrier is taken as the binding's size. A reaction's values are those of the site where its path was followed, and its product may lie lower at another. A table of the fastest reaction's rates takes each method's own fastest at each temperature. A star marks what is bound to the surface, and ·H a molecule or ligand that has taken up a hydrogen.", "rates": {"about": "Rates are by transition-state theory, from each named method's energies on r²SCAN+rVV10's structures, with a value for each temperature. The spread is the range of the methods' logarithms. rev-vdW-DF2 and optB88-vdW are close kin, so their agreement shows little. Gases are ideal, with their translation, rigid rotation, symmetry number and spin. Calculated vibrations are r²SCAN+rVV10's harmonic ones, of the whole molecule and of the surface's light atoms that it engages. A small imaginary one counts as real, and any under 50 cm⁻¹ is raised to that. Estimated vibrations come from a rule of ours, which turns a gas's rigid motions into soft vibrations and is fitted to calculated ones, so their prefactors are only typical ones. On 919 calculated states, most of them outside that fit, it misses the free energy's thermal part by 12% on average (about 13-fold in a rate at 280 °C), and by far more with bulky ligands, so it's shifted to match a like calculated state where there is one. Every site is taken to cover 0.2 nm², to match the calculated one, to ignore its neighbours and to trap each molecule that strikes it while it's empty. Desorption follows from that by detailed balance. “At once” marks a constant over kT/h, about 10¹³ s⁻¹, where this theory fails and no spread is given. A reaction's rate is how fast an unreacted site is converted for good, if that were its only reaction. A product can fall back until its by-product leaves, or until a further step uses it up, which is assumed to take a second. Only the time that a site spends unreacted is counted, so a rate can exceed that step's. An H atom that splits off an arriving molecule on a metal is assumed not to return. The rate includes the wait for a molecule, so it can't exceed the collisions, and methods that all reach that limit may still differ on the barrier. Tunnelling, other conformers and a weakly bound molecule's free gliding are left out, so the spread isn't the whole error. These are single steps on an ideal face, and not rates of growth.", "celsius": [150, 250, 350], "pressures_Pa": {"precursor": 10, "co-reactant": 100}}, "surfaces": {"TiSi₂(001)": {"is": "bare C54-TiSi₂(001)", "note": "This four-layer slab takes a slight (2×1) distortion, which is calculated and not a measured one.", "work_function_eV": {"r²SCAN+rVV10": 3.84}}, "Si₃N₄": {"is": "amorphous Si₃N₄ with 4.3 NH₂ and 4.3 NH per nm²", "note": "This is one patch of 1.2 nm² of one glass, whose sites differ from each other and from other patches'. Its top has tetrahedra that share an edge, which may be unusually reactive.", "slab's_band_edges_from_the_vacuum_eV": {"r²SCAN+rVV10": {"highest_filled": -4.53, "lowest_empty": -0.76}, "HSE06-D3(BJ)": {"highest_filled": -5.15, "lowest_empty": -0.75}}}}, "precursor_on_the_clean_surfaces": {"Si₃N₄": {"cell": "2.33 nm², 210 atoms before the gas, 1×1 k-points and 540 eV", "doubts": ["Some of these results are doubtful; see the notes after them."], "whole_molecule": {"held_by": "1 hydrogen bond between its O and the face's H", "shortest_distances_Å": {"its O to the face's H": 2.14}, "bader_charge_of_the_bound_molecule_e": -0.03, "binding_energy_eV": {"r²SCAN+rVV10": -1.18, "rev-vdW-DF2": -0.99, "optB88-vdW": -1.36, "HSE06-D3(BJ)": -1.31, "spread": "0.37 eV (31%)"}, "vibrations": "calculated", "desorption": {"log10_prefactor_per_second_at_250_C": 20.3, "log10_rate_constant_per_second": {"r²SCAN+rVV10": [7.5, 10.0, 11.6], "rev-vdW-DF2": [9.8, 11.8, "at once"], "optB88-vdW": [5.4, 8.3, 10.2], "HSE06-D3(BJ)": [5.9, 8.7, 10.5], "spread": [4.4, 3.5, null]}}}, "fastest_reaction_by_r²SCAN+rVV10_at_250_C": {"equation": "N–H* + Ru(acac)₃ → N–Ru(acac)₂* + Hacac", "sort": "exchange of its acac with the face's N–H", "lengths_at_its_top_Å": {"N–H, parting": 1.03, "H–O, forming": 1.74, "Ru–N, forming": 2.65}, "barrier_eV": {"r²SCAN+rVV10": 1.64, "rev-vdW-DF2": 1.6, "optB88-vdW": 1.5, "HSE06-D3(BJ)": 1.66, "spread": "0.16 eV (10%)"}, "top_eV": {"r²SCAN+rVV10": 0.45, "rev-vdW-DF2": 0.61, "optB88-vdW": 0.15, "HSE06-D3(BJ)": 0.35, "spread": "0.46 eV (102%)"}, "reaction_energy_with_the_by_product_in_the_gas_eV": {"r²SCAN+rVV10": 0.85, "rev-vdW-DF2": 0.79, "optB88-vdW": 0.59, "HSE06-D3(BJ)": 0.57, "spread": "0.28 eV (33%)"}, "the_same_with_the_product_settled_to_a_lower_form_which_the_rates_do_not_use_eV": {"r²SCAN+rVV10": 0.0, "rev-vdW-DF2": -0.03, "optB88-vdW": -0.18, "HSE06-D3(BJ)": -0.25, "spread": "0.25 eV"}, "desorption_barrier_of_the_by_product_eV": {"r²SCAN+rVV10": 1.43, "rev-vdW-DF2": 1.29, "optB88-vdW": 1.54, "HSE06-D3(BJ)": 1.27, "spread": "0.27 eV (19%)"}, "vibrations": "calculated", "log10_prefactor_per_second_at_250_C": 12.7}, "notes_on_the_results": {"doubts": ["D3's coefficients for Ru switch near these structures, by a step of about 0.13 eV for each such atom, so HSE06-D3(BJ)'s values are less sure."]}}}, "co_reactant_on_the_clean_surface": {"TiSi₂(001)": {"cell": "1.57 nm², 96 atoms before the gas, 3×3 k-points and 510 eV", "whole_molecule": {"held_by": "no bond or hydrogen bond, going by distances", "shortest_distances_Å": {"its H to the face's Ti": 2.03}, "its_most_stretched_bond": "H–H, by 6%", "bader_charge_of_the_bound_molecule_e": -0.09, "binding_energy_eV": {"r²SCAN+rVV10": -0.43, "rev-vdW-DF2": -0.39, "optB88-vdW": -0.37, "spread": "0.06 eV (14%)"}, "vibrations": "calculated", "desorption": {"log10_prefactor_per_second_at_250_C": 14.7, "log10_rate_constant_per_second": {"r²SCAN+rVV10": [10.8, 11.5, 12.0], "rev-vdW-DF2": [11.2, 11.9, 12.3], "optB88-vdW": [11.5, 12.1, 12.5], "spread": [0.7, 0.6, 0.5]}}}, "fastest_reaction_by_r²SCAN+rVV10_at_250_C": {"equation": "H₂ → H* + H*", "doubts": ["Some of these results are doubtful; see the notes after them."], "sort": "scission of its H–H bond", "lengths_at_its_top_Å": {"H–H, parting": 1.29}, "bader_charge_of_the_gas's_atoms_at_its_end_e": -1.39, "barrier_eV": {"r²SCAN+rVV10": 0.38, "rev-vdW-DF2": 0.41, "optB88-vdW": 0.44, "spread": "0.06 eV (16%)"}, "top_eV": {"r²SCAN+rVV10": -0.05, "rev-vdW-DF2": 0.02, "optB88-vdW": 0.07, "spread": "0.12 eV"}, "reaction_energy_eV": {"r²SCAN+rVV10": -0.54, "rev-vdW-DF2": -0.45, "optB88-vdW": -0.41, "spread": "0.13 eV (24%)"}, "vibrations": "calculated", "log10_prefactor_per_second_at_250_C": 12.5, "notes_on_the_results": {"doubts": ["By r²SCAN+rVV10 at 250 °C its H could return within a second, so its rate holds only if that H is carried off."]}}, "log10_rate_of_the_fastest_reaction_per_site_per_second": {"r²SCAN+rVV10": [4.7, 4.5, 4.4], "rev-vdW-DF2": [3.8, 3.8, 3.8], "optB88-vdW": [3.2, 3.3, 3.4], "spread": [1.5, 1.2, 1.0]}}}, "co_reactant_on_what_the_precursor_leaves_at_250_C": {"Si₃N₄": {"the_fragment": "It's the product of N–H* + Ru(acac)₃ → N–Ru(acac)₂* + Hacac. The fragment is taken as given. By r²SCAN+rVV10 at 250 °C and 10 Pa it forms at 10^-8.9 s⁻¹ for each site. An atom that is called the face's may be the fragment's.", "cell": "2.33 nm², 238 atoms before the gas, 1×1 k-points and 540 eV", "doubts": ["Some of these results are doubtful; see the notes after them."], "whole_molecule": {"held_by": "no bond or hydrogen bond, going by distances", "shortest_distances_Å": {"its H to the face's C": 2.79}, "bader_charge_of_the_bound_molecule_e": 0.0, "binding_energy_eV": {"r²SCAN+rVV10": -0.1, "rev-vdW-DF2": -0.08, "optB88-vdW": -0.11, "HSE06-D3(BJ)": -0.1, "spread": "0.03 eV (30%)"}, "vibrations": "calculated", "desorption": {"log10_prefactor_per_second_at_250_C": 12.8, "log10_rate_constant_per_second": {"r²SCAN+rVV10": [12.7, 12.8, 12.8], "rev-vdW-DF2": [12.9, 12.9, 12.8], "optB88-vdW": [12.5, 12.6, 12.6], "HSE06-D3(BJ)": [12.6, 12.7, 12.7], "spread": [0.4, 0.3, 0.2]}}}, "fastest_reaction_by_r²SCAN+rVV10_at_250_C": {"equation": "Ru(acac)₂* + H₂ → RuH(acac)* + Hacac", "doubts": ["Its top is the highest structure on the lowest way through all that DFT's search calculated, and may be no true saddle.", "Some of these results are doubtful; see the notes after them."], "sort": "transfer of its hydrogen to the fragment's acac", "lengths_at_its_top_Å": {"H–H, parting": 1.02, "H–O, forming": 1.21, "Ru–H, forming": 1.73}, "barrier_eV": {"r²SCAN+rVV10": 1.21, "rev-vdW-DF2": 1.22, "optB88-vdW": 1.26, "HSE06-D3(BJ)": 1.19, "spread": "0.07 eV (6%)"}, "top_eV": {"r²SCAN+rVV10": 1.11, "rev-vdW-DF2": 1.13, "optB88-vdW": 1.15, "HSE06-D3(BJ)": 1.08, "spread": "0.07 eV (6%)"}, "reaction_energy_with_the_by_product_in_the_gas_eV": {"r²SCAN+rVV10": 1.41, "rev-vdW-DF2": 1.31, "optB88-vdW": 1.58, "HSE06-D3(BJ)": 1.04, "spread": "0.54 eV (38%)"}, "vibrations": "calculated", "log10_prefactor_per_second_at_250_C": 10.1, "notes_on_the_results": {"doubts": ["An approximate top stands in for its transition state, so its rate is rough."]}}, "log10_rate_of_the_fastest_reaction_per_site_per_second": {"r²SCAN+rVV10": [-10.3, -7.7, -6.0], "rev-vdW-DF2": [-10.6, -7.9, -6.1], "optB88-vdW": [-10.9, -8.1, -6.3], "HSE06-D3(BJ)": [-10.0, -7.4, -5.7], "spread": [0.9, 0.7, 0.6]}, "notes_on_the_results": {"doubts": ["D3's coefficients for Ru switch near these structures, by a step of about 0.12 eV for each such atom, so HSE06-D3(BJ)'s values are less sure."]}}}, "comparison": {"about": "These are calculated steps on ideal slabs, and no forecast of whether or where a film grows, even where the methods agree. A rule that we built on such steps called 22 of 50 published cases of selective deposition rightly (44%), where always saying “no selectivity” gets 25. What follows comes from the same states as the rates above. The precursor's uptake is how often an empty site gains it for at least a second. Where the bound molecule stays that long, every collision is assumed to count, less any that a calculated saddle before that state turns back. Otherwise it's the collisions times the chance of its likeliest reaction that leaves its central atom there. It has a range where a product can fall back or carry that atom off, or where the whole molecule, if it ignored its neighbours, would fill most sites but leaves within a second, as the further step that uses that state up takes a second or no time. Where r²SCAN+rVV10 has a by-product leave within that second, its calculated exit is the further step, and gives no range.", "log10_of_the_precursor's_uptake_on_TiSi₂(001)_over_that_on_Si₃N₄": {"r²SCAN+rVV10": [14.2, 13.0, 12.1], "rev-vdW-DF2": [16.0, 14.4, 13.3], "optB88-vdW": [10.5, 10.0, 9.6], "spread": [5.5, 4.4, 3.7]}, "at_250_C": "By r²SCAN+rVV10, on TiSi₂(001) the precursor binds by 6.6 eV and stays, and is assumed to be taken up at every collision, which is an upper limit, as any barrier on its way in is left out. On TiSi₂(001) its bound state already has a bond far longer than in the gas, and so is partly reacted. On Si₃N₄ the precursor is taken up by reacting (N–H* + Ru(acac)₃ → N–Ru(acac)₂* + Hacac), at about 10^-9 s⁻¹. Its calculated uptake is at least tenfold faster on TiSi₂(001) by all 3 methods."}, "run_times": {"about": "Measured hours of all the calculations that this pair draws on, most of which other records share. A card is a GPU.", "programs": ["dft", "dft", "PET-MAD-S 1.6.0", "simple-dftd3 1.7"], "r²SCAN+rVV10": {"core_hours": 3440.2}, "rev-vdW-DF2": {"core_hours": 111.04}, "optB88-vdW": {"core_hours": 112.88}, "HSE06-D3(BJ)": {"core_hours": 173.87, "card_hours": 0.01}, "ωB97M-V": {"core_hours": 55.15}, "searches, and other runs": {"core_hours": 392.68, "card_hours": 0.14}}}